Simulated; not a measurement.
{"formula": "LiMgVO4", "space_group": "Cmcm", "property": "the electronic and static permittivities, Born charges and optical vibrations at Γ", "method": {"name": "the dielectric response, starting from the crystal as relaxed in r²SCAN+rVV10", "program": "our DFT code", "run_in": "r²SCAN+rVV10", "as_run": ["Our DFT code calculated the response to a field by perturbation theory in r²SCAN, and the vibrations at Γ from displacements in r²SCAN+rVV10, for the relaxed crystal."], "by_quantity": ["birefringence: r²SCAN, of the electrons alone, at long wavelengths; in size", "electronic permittivity: r²SCAN", "refractive index: r²SCAN, of the electrons alone, at long wavelengths"], "in_general": "Perturbation theory gives the electronic permittivity and, except in most magnets, the Born charges. Where it can't take the ground state's functional, another stands in. Harmonic vibrations give the ions' part. Against measurements, r²SCAN's electronic permittivity was typically 5% off (HSE06's 2%), at worst 31% high or 66% low, and the top frequency 3%. Across 120 crystals, r²SCAN's static permittivity was typically 4% off below 20, and 21% above. Our DFT code gives the electrons' response and force constants. A repeat uses VASP. Our own scripts take slopes where runs give only forces or Berry phases, impose symmetry and sum rules, find the modes, and apply Gonze and Lee's formulas."}, "notes": ["Our DFT code calculated the response to a field by perturbation theory in r²SCAN, and the vibrations at Γ from displacements in r²SCAN+rVV10, for the relaxed crystal."], "values": {"electronic_permittivity": "3.43 (in r²SCAN)", "static_permittivity": 8.8, "refractive_index": "1.851 (in r²SCAN)", "birefringence": "0.022 (in r²SCAN)", "lowest_optical_vibration_at_Γ_in_cm⁻¹": 115, "highest_vibration_at_Γ_without_the_longitudinal_shift_in_cm⁻¹": 922, "highest_vibration_at_Γ_with_the_longitudinal_shift_in_cm⁻¹": 988}, "structure": {"cell": {"a": 5.604, "b": 8.544, "c": 6.194}, "sites": [["Li", "4c", 0, 0.3377, 0.25], ["Mg", "4a", 0, 0, 0], ["V", "4c", 0, 0.6454, 0.25], ["O", "8f", 0, 0.241, 0.5289], ["O", "8g", 0.245, 0.5191, 0.25]], "relaxed_in": "r²SCAN+rVV10", "starting_structure": "a measured one from the Crystallography Open Database"}, "notes_on_the_results": {"notes": ["Electronic permittivity ε∞, with the ions held: 3.40 along a, 3.48 along b and 3.40 along c, with a mean of 3.43. Well below the gap and above the vibrations, the mean gives a refractive index of 1.851, and the birefringence is 0.022.", "Born charges in e, as means over directions: Li +1.08 (principal values +0.86, +1.09 and +1.30), Mg +2.48 (principal values +2.06, +2.55 and +2.83), V +3.35, O1 −1.66 (principal values −2.94, −1.09 and −0.95), O2 −1.80 (principal values −3.07, −1.19 and −1.15).", "Static permittivity, with the ions free and the cell held: 11.3 along a, 8.03 along b and 6.90 along c, with a mean of 8.76. Of the 5.33 that the ions add to the mean, 1.29 comes from the vibration at 191 cm⁻¹ (kinetic energy 58% O and 35% Li), 0.84 from that at 332 cm⁻¹ (63% Mg and 27% O) and 0.69 from that at 327 cm⁻¹ (58% Mg, 25% O and 17% V). The polar vibrations' mean frequency, weighted by what each adds and taken over inverse squares, is 288 cm⁻¹.", "Optical vibrations at Γ, without the longitudinal shift, run from 115 to 922 cm⁻¹, and number 39. The lowest one's kinetic energy is 45% O, 44% V and 11% Li, and the highest one's 85% O and 14% V. With the field that a long polar wave brings, the highest frequency in any direction is 988 cm⁻¹, and that vibration's kinetic energy is 74% O and 24% V."]}, "run_times": {"this_calculation": ["Our DFT code, r²SCAN+rVV10 finite-difference Γ-point phonons with their ground state (14 atoms, 60 k-points): 63 s on 16 vCPUs (AMD EPYC).", "Our DFT code, r²SCAN DFPT permittivity and Born charges with their ground state (14 atoms, 60 k-points, further k-points of its own for the field's response): 8 s on 16 vCPUs (Intel Xeon).", "Together these used 19 vCPU-minutes."]}}